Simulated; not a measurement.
{"formula": "PdSe2O5", "space_group": "C2/c", "property": "point defect", "of": {"defect": "Cl on O's site", "site": ["O", "8f", 0.1296, 0.2299, 0.1266]}, "method": {"name": "r²SCAN+rVV10 supercell at one k-point, searched from several starting structures in PBEsol, corrected for its size, and set against HSE06's band edges", "program": "VASP 6.6.1, with our DFT code for the band edges and the permittivity, and pydefect 0.10.1 for the correction", "known_error": "Twenty donors' levels were 0.15 eV from measured ones on average, but the seven deeper than 0.1 eV were 0.4 off and the worst 1.4; formation energies were 0.5 eV off for Schottky and Frenkel pairs, nearly all in halides, and a like calculation of neutral oxygen vacancies was 0.8 eV off."}, "notes": ["Charges from +1 to −1 were calculated, in a supercell of 80 atoms whose images lie 10.4 Å apart. There, at one mean-value k-point, away from Γ, VASP relaxed 14 defect structures with PBEsol, and then, with r²SCAN+rVV10, the best at each charge that the defect held. A relaxation stops, often at its first step in the second functional, once it is predicted to gain under 4 meV more in the first or 8 meV in the second, and that gain is counted. One that runs out of steps may have up to 50 meV left. The size correction (after Kumagai and Oba) uses a static permittivity of 5.7 to 8.3 by axis. Of three sites it is on the one that is lowest at a charge of +1, by 0.15 and 0.69 eV in PBEsol. Its other charges were started only there, and on another site its levels may differ.", "The remaining notes are on the crystal's structure and ground state.", "In our tests on compounds of Rh, Ir, Pd, Pt or Au with oxygen or a halogen, the gap in r²SCAN+rVV10 was typically 30 to 50% narrower than HSE06's, which may itself be too wide."], "caution": "Some of these results are doubtful; see the notes after them.", "structure": {"cell": {"a": 12.172, "b": 5.598, "c": 7.065, "beta": 107.59}, "sites": [["Pd", "4a", 0, 0, 0], ["Se", "8f", 0.1397, 0.4115, 0.3208], ["O", "4e", 0, 0.5509, 0.25], ["O", "8f", 0.1296, 0.2299, 0.1266], ["O", "8f", 0.1292, 0.2314, 0.5076]], "relaxed_in": "r²SCAN+rVV10", "starting_structure": "a measured one from the Crystallography Open Database"}, "values": {"host_band_gap_eV": 2.85, "stable_charges": [1, 0, -1], "transition_levels": [{"charges": "+1/0", "above_valence_band_eV": 1.76, "below_conduction_band_eV": 1.09}, {"charges": "0/-1", "above_valence_band_eV": 2.27, "below_conduction_band_eV": 0.58}], "formation_energy_with_fermi_level_at_valence_band_top_eV": {"+1": 0.49, "0": 2.25, "-1": 4.53}, "formation_energy_with_fermi_level_in_mid_gap_eV": 1.92, "growth_for_these_energies": {"chemical_potentials_from_elements_at_0_K_eV": {"Cl": -1.2, "O": -0.94}, "in_equilibrium_with": ["Cl₂ gas at 1000 K and 1 bar", "solid SeO₂ from the Materials Project", "solid PdSe from the Materials Project"]}, "unpaired_electrons": {"+1": 0, "0": 1, "-1": 0}, "capture_of_a_carrier": {"charge_before": 0, "captures": "hole", "zero_phonon_line_eV": 1.76, "relaxation_energy_eV": 0.45, "mean_phonon_energy_meV": 44, "huang_rhys_factor": 10.1, "classical_barrier_to_nonradiative_capture_eV": 0.97, "emission_peak_if_radiative_eV": 1.32, "emission_width_at_300_K_eV": 0.4}}, "ground_state": {"method": "r²SCAN+rVV10", "program": "our DFT code", "energy_above_hull_meV_per_atom": 0, "magnetic_order": "none"}, "notes_on_the_results": {"notes": ["Aligned by the mean electrostatic potential, HSE06's valence-band top lies 0.97 eV below r²SCAN+rVV10's, and its conduction-band bottom 0.70 eV above r²SCAN+rVV10's, whose gap is 1.19 eV with the supercell's settings. Unless it is said below, a deep level stays put while those edges move, so its depth changes by that edge's shift.", "At a charge of +1, it has 1 Pd at 2.28 Å, 1 Se at 2.39 Å and 1 O at 2.78 Å, where O had 1 Se at 1.68 Å, 1 Pd at 2.02 Å and 1 O at 2.72 Å, and lies 0.3 Å off the site. At a charge of 0, with one unpaired electron and 39% of the atoms' spin on one Pd, it has 1 Pd at 2.26 Å and 1 Se at 2.38 Å, where O had 1 Se at 1.68 Å and 1 Pd at 2.02 Å. At a charge of −1, it has 1 Pd at 2.26 Å, 1 Se at 2.67 Å and 2 O at 2.73 Å, where O had 1 Se at 1.68 Å, 1 Pd at 2.02 Å and 2 O at 2.72 to 2.92 Å (of which 1 Se is now 2.88 Å away), and lies 1.2 Å off the site.", "By these energies the crystal can't form from O₂ at 1000 K and 1 bar (−1.10 eV for O), so the growth that needs the least of that gas is taken, whether or not it is the best.", "At a charge of 0 the defect can capture a hole from the valence-band top, which frees 1.76 eV. The atoms then move, by 3.5 amu^½ Å in mass-weighted distance, and give 0.45 eV to phonons, so the emission peaks at 1.32 eV. Of that relaxation, 0.15 eV is the correction for the cell's size, mostly for the ions' polarisation beyond it. The motion and its forces are only those within the cell. By the forces that set off that motion, the phonons' mean energy is 44 meV, and so the Huang–Rhys factor is 10. That makes the band 0.33 eV wide at half its height in the cold, and 0.40 eV at 300 K. The two states' parabolas cross 0.97 eV up, which is the classical barrier to capture without light. Any error in HSE06's gap passes into these energies. Stiff modes rule the phonons' mean energy, so the Huang–Rhys factor is a lower bound. In our tests in GaN, this method's emission peaks were 0.15 to 0.9 eV too low.", "The level (0/−1) lies inside r²SCAN's own conduction band, and would leave the gap if it moved with that edge to HSE06's. Only the nearest neighbours are listed, so longer bonds may be left out. In such a compound of Pd, HSE06's gap may be too wide as well as too narrow, and the levels' depths err with it. The edges' error also passes into the formation energies of charged states, and of those with a shallow or localised carrier."]}, "run_times": {"this_property": ["Our DFT code, r²SCAN single point, 2 runs (16 atoms): 14 s (48 k-points) and 14 s (200 k-points) on 4 vCPUs.", "Our DFT code, r²SCAN single point with band energies (16 atoms, 48 k-points, bands at 88 k-points): 10 s on 16 vCPUs (AMD EPYC).", "Our DFT code, r²SCAN single point with band energies, 2 runs (16 atoms): 13 s (48 k-points, bands at 26 k-points) and 14 s (108 k-points, bands at 4 k-points) on 4 vCPUs.", "Our DFT code, HSE06 single point with band energies (16 atoms, 75 k-points, bands at 2 k-points): 1.8 min on 16 vCPUs (AMD EPYC).", "Our DFT code, r²SCAN DFPT Γ-point phonons, permittivity and Born charges with their ground state (16 atoms, 120 k-points, further k-points of its own for the field's response): 1.9 min on 16 vCPUs (AMD EPYC).", "pydefect, finite-size charge corrections, 15 runs: 2 to 3 s each on 4 vCPUs (AMD EPYC), summing to 37 s.", "Its runs, timed or not, include those on the perfect crystal, and any on an element, but not those behind its hull of competing phases."]}}